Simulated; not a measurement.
{"title": "A matched pair for the selective deposition of Mo: MoOCl₄, with no inhibitor, on W(110) and on SiO₂", "precursor": "MoOCl₄ [tetrachlorooxomolybdenum]", "co-reactant": "H₂ [hydrogen]", "series": ["Selective deposition: MoOCl₄ [tetrachlorooxomolybdenum], with no inhibitor, on two surfaces. The first is each member in turn, and the second is amorphous SiO₂ with 4.1 OH per nm²", "Selective deposition: each precursor, with no inhibitor, on two surfaces. The first is bare W(110), and the second is amorphous SiO₂ with 4.1 OH per nm²"], "method": "Plane-wave PAW DFT, on periodic slabs. Learned potentials quenched any glass and proposed the poses and paths, and r²SCAN+rVV10 refined the lowest, so it gives the structures, bond lengths and charges. The other functionals' energies are single points on those structures, with hybrids only where the slab has a gap. A lower pose or path may exist, and only a few sorts of first reaction were searched.", "known_errors": "Such calculations failed our test of whether they predict a measured selectivity. A kinetic rule, which we fixed beforehand, turned their energies into a call of growth on one surface, on the other, or with no selectivity. It was right for 22 of 50 published cases (44%), where always saying “no selectivity” is right for 25. Of the 25 selective cases it got 6 and had 3 backwards, and it called 9 of the other 25 selective. Where all the functionals agreed it was right for 19 of 38. On 24 further cases it got 11, as does that same guess. This tests the slabs, the energies and that rule together, and says nothing of any one energy's accuracy. The simpler comparisons of rates that are given here weren't tested themselves, and neither they nor the methods' agreement should be read as a forecast of whether or where a film grows. Each surface is one small, ideal patch, which is taken to stay as it is. A rate is that of the most reactive site that was found, however scarce, so a face with few such sites can seem as reactive as one with many. Steps, grain boundaries, dirt, later reactions, the precursor's decomposition in the gas and the growth of nuclei are left out, so a ratio of first steps' rates isn't a film's selectivity. This method's transition states missed our check against measurements: r²SCAN+rVV10 put 18 of 19, mostly of small molecules on silicon and metals, lower against the gas than experiments do, and was off by 0.38 eV on average (76% of their mean size, or 3.7 decades in a rate at 250 °C), and rev-vdW-DF2 by 0.30 eV (59%). A second check judged r²SCAN+rVV10's mean errors by pass marks that we fixed beforehand. Its measurements are mostly of small molecules, and its desorptions mostly of weakly bound ones, near 200 K. The 55 free-energy barriers to desorption from metals were 22% off, mostly too high, which passes, but is no better than guessing one value for all (rev-vdW-DF2 was 30% off, mostly too low, and misses). Without Au and Ag r²SCAN+rVV10's error is 32%, which would miss. The 31 on bare oxides and graphite were 18% off, which passes (rev-vdW-DF2 was 29% off, and misses). The 20 prefactors of desorption were 1.5 decades off, mostly too high, which only just passes, but is no better than guessing one value for all. The 16 free-energy barriers to a first reaction on metals were 26% off, mostly too low, which misses (rev-vdW-DF2 was 26% off, mostly too low, and misses). The 14 free-energy barriers to a layer's decomposition on metals were 51% off, mostly too high, which misses, and is no better than guessing one value for all (rev-vdW-DF2 was 50% off, and misses). The worst was four times too high, in a perfect layer that left its fragments no free site, and 3 more layers gave no value. The 10 chances that a precursor reacts at a collision were 4.2 decades off, too high in 8, which misses, and is no better than guessing one value for all (rev-vdW-DF2 was 4.0 decades off, too high in 8, and misses). About half of those references are our estimates from the dose that saturates a face, whereas the calculation is for its best site. The 12 chances that H₂ or CH₄ reacts at a collision with a metal were 1.6 decades off, too high in 12, which passes (rev-vdW-DF2 was 1.0 decades off, too high in 10, and passes). The 43 full layers' densities were 27% off, which misses. On metals the outcome was right for 42 of 43 molecules that react on heating, and 18 of 27 that leave whole, which misses. Another 5 of its slowest cases hadn't ended. No rate was checked for a precursor of Mo, Ru or Hf, on a native oxide, or for any precursor on a layer. The SiO₂ slab isn't in its lowest form. The values here count from the slab as it was prepared, unless they say otherwise.", "definitions": "Energies are electronic ones, in eV, with no zero-point term. A binding energy, a top and a reaction energy count from the surface and the molecule apart, and are negative where they lie lower. A reaction's top is its highest saddle, or what stands in for one, and its products may lie higher still. Its barrier is that top above the whole molecule's bound state, as it's given. No barrier was searched between that state and the gas or a path's start, so the desorption barrier is taken as the binding's size. A reaction's values are those of the site where its path was followed, and its product may lie lower at another. A table of the fastest reaction's rates takes each method's own fastest at each temperature. A star marks what is bound to the surface, and ·H a molecule or ligand that has taken up a hydrogen.", "rates": {"about": "Rates are by transition-state theory, from each named method's energies on r²SCAN+rVV10's structures, with a value for each temperature. The spread is the range of the methods' logarithms. rev-vdW-DF2 and optB88-vdW are close kin, so their agreement shows little. Gases are ideal, with their translation, rigid rotation, symmetry number and spin. Calculated vibrations are r²SCAN+rVV10's harmonic ones, of the whole molecule and of the surface's light atoms that it engages. A small imaginary one counts as real, and any under 50 cm⁻¹ is raised to that. Estimated vibrations come from a rule of ours, which turns a gas's rigid motions into soft vibrations and is fitted to calculated ones, so their prefactors are only typical ones. On 919 calculated states, most of them outside that fit, it misses the free energy's thermal part by 12% on average (about 13-fold in a rate at 280 °C), and by far more with bulky ligands, so it's shifted to match a like calculated state where there is one. Where H₂ meets a precursor's fragment, the estimate for a top or an added product is instead the median of the like calculated ones, which misses those by 7% on average. Every site is taken to cover 0.2 nm², to match the calculated one, to ignore its neighbours and to trap each molecule that strikes it while it's empty. Desorption follows from that by detailed balance. “At once” marks a constant over kT/h, about 10¹³ s⁻¹, where this theory fails and no spread is given. A reaction's rate is how fast an unreacted site is converted for good, if that were its only reaction. A product can fall back until its by-product leaves, or until a further step uses it up, which is assumed to take a second. Only the time that a site spends unreacted is counted, so a rate can exceed that step's. An H atom that splits off an arriving molecule on a metal is assumed not to return. The rate includes the wait for a molecule, so it can't exceed the collisions, and methods that all reach that limit may still differ on the barrier. Tunnelling, other conformers and a weakly bound molecule's free gliding are left out, so the spread isn't the whole error. These are single steps on an ideal face, and not rates of growth.", "celsius": [250, 400, 550], "pressures_Pa": {"precursor": 10, "co-reactant": 100}}, "surfaces": {"W(110)": {"is": "bare W(110)", "work_function_eV": {"r²SCAN+rVV10": 4.99}}, "SiO₂": {"is": "amorphous SiO₂ with 4.1 OH per nm²", "note": "This is one patch of 1.5 nm² of one glass, whose sites differ from each other and from other patches'. It has strained small rings, and hollows about 5 Å deep.", "slab's_band_edges_from_the_vacuum_eV": {"r²SCAN+rVV10": {"highest_filled": -8.15, "lowest_empty": -1.93}, "HSE06-D3(BJ)": {"highest_filled": -9.09, "lowest_empty": -1.75}}}}, "precursor_on_the_clean_surfaces": {"W(110)": {"cell": "1.13 nm², 64 atoms before the gas, 3×3 k-points and 540 eV", "whole_molecule": "No adsorbed state in which it stays whole is given.", "fastest_reaction_by_r²SCAN+rVV10_at_400_C": {"equation": "MoOCl₄ → MoOCl₃* + Cl*", "doubts": ["Some of these results are doubtful; see the notes after them."], "sort": "scission of its Mo–Cl bond", "bader_charge_of_the_gas's_atoms_at_its_end_e": -2.04, "reaction_energy_eV": {"r²SCAN+rVV10": -7.3, "rev-vdW-DF2": -6.63, "optB88-vdW": -6.55, "spread": "0.75 eV (10%)"}, "vibrations": "calculated", "notes_on_the_results": {"doubts": ["No barrier was found on the path to its product, so its rate is an upper limit.", "Its reaction energy is that of a lower form of the product, to which no way was calculated."]}}, "log10_rate_of_the_fastest_reaction_per_site_per_second": {"r²SCAN+rVV10": [4.2, 4.1, 4.1], "rev-vdW-DF2": [4.2, 4.1, 4.1], "optB88-vdW": [4.2, 4.1, 4.1], "spread": [0.0, 0.0, 0.0]}, "other_reactions": [{"equation": "MoOCl₄ → MoCl₂* + O* + Cl* + Cl*, in which further bonds part too", "doubts": ["Some of these results are doubtful; see the notes after them."], "r²SCAN+rVV10": {"reaction_energy_eV": -8.72}, "notes_on_the_results": {"doubts": ["No path was found.", "Bonds other than its own changed too, and the energies include that.", "Its reaction energy is that of a lower form of the product, to which no way was calculated."]}}], "notes_on_the_results": {"doubts": ["No bound state of the whole molecule was found, as the poses that DFT relaxed reacted."]}}, "SiO₂": {"cell": "1.45 nm², 101 atoms before the gas, 1×1 k-points and 540 eV", "whole_molecule": {"held_by": "1 bond between its Mo and the face's O and 1 hydrogen bond between its Cl and the face's H", "shortest_distances_Å": {"its Mo to the face's O": 2.42, "its Cl to the face's H": 2.36}, "its_most_stretched_bond": "Mo–Cl, by 4%", "bader_charge_of_the_bound_molecule_e": -0.02, "binding_energy_eV": {"r²SCAN+rVV10": -0.96, "rev-vdW-DF2": -0.78, "optB88-vdW": -0.95, "HSE06-D3(BJ)": -0.97, "ωB97M-V": -0.99, "spread": "0.21 eV (22%)"}, "vibrations": "calculated", "desorption": {"log10_prefactor_per_second_at_400_C": 17.2, "log10_rate_constant_per_second": {"r²SCAN+rVV10": [9.2, 11.0, 12.1], "rev-vdW-DF2": [10.9, 12.3, 13.2], "optB88-vdW": [9.3, 11.0, 12.1], "HSE06-D3(BJ)": [9.0, 10.9, 12.0], "ωB97M-V": [8.9, 10.7, 11.9], "spread": [2.0, 1.6, 1.3]}}}, "fastest_reaction_by_r²SCAN+rVV10_at_400_C": {"equation": "O–H* + MoOCl₄ → O–MoOCl₃* + HCl", "doubts": ["Some of these results are doubtful; see the notes after them."], "sort": "exchange of its Cl with the face's O–H", "lengths_at_its_top_Å": {"O–Mo, forming": 3.18}, "barrier_eV": {"r²SCAN+rVV10": 0.66, "rev-vdW-DF2": 0.58, "optB88-vdW": 0.61, "HSE06-D3(BJ)": 0.63, "ωB97M-V": 0.68, "spread": "0.10 eV (15%)"}, "top_eV": {"r²SCAN+rVV10": -0.3, "rev-vdW-DF2": -0.2, "optB88-vdW": -0.33, "HSE06-D3(BJ)": -0.34, "ωB97M-V": -0.31, "spread": "0.14 eV (47%)"}, "reaction_energy_with_the_by_product_in_the_gas_eV": {"r²SCAN+rVV10": 0.03, "rev-vdW-DF2": 0.08, "optB88-vdW": -0.03, "HSE06-D3(BJ)": -0.04, "ωB97M-V": -0.06, "spread": "0.14 eV"}, "the_same_with_the_product_settled_to_a_lower_form_which_the_rates_do_not_use_eV": {"r²SCAN+rVV10": -0.5, "rev-vdW-DF2": -0.35, "optB88-vdW": -0.5, "HSE06-D3(BJ)": -0.54, "ωB97M-V": -0.63, "spread": "0.28 eV (56%)"}, "desorption_barrier_of_the_by_product_eV": {"r²SCAN+rVV10": 0.5, "rev-vdW-DF2": 0.4, "optB88-vdW": 0.44, "HSE06-D3(BJ)": 0.42, "ωB97M-V": 0.36, "spread": "0.14 eV (28%)"}, "vibrations": "calculated", "log10_prefactor_per_second_at_400_C": 13.0, "notes_on_the_results": {"doubts": ["Its top is that of an earlier step, on the one way that DFT traced back from its path's start, and another way might be lower."]}}, "log10_rate_of_the_fastest_reaction_per_site_per_second": {"r²SCAN+rVV10": [1.4, 1.0, 0.8], "rev-vdW-DF2": [0.5, 0.3, 0.2], "optB88-vdW": [1.8, 1.3, 1.0], "HSE06-D3(BJ)": [1.9, 1.4, 1.1], "ωB97M-V": [1.6, 1.1, 0.9], "spread": [1.4, 1.1, 0.9]}, "other_reactions": [{"equation": "O–H* + MoOCl₄ → O–MoCl₄(OH)*", "doubts": ["Some of these results are doubtful; see the notes after them."], "r²SCAN+rVV10": {"top_eV": -0.11, "reaction_energy_eV": -0.13}, "notes_on_the_results": {"doubts": ["At 400 °C its product mostly falls back.", "Its product is only a shoulder just past the saddle, and no settled form of it was found."]}}]}}, "co_reactant_on_the_clean_surface": {"W(110)": {"cell": "1.13 nm², 64 atoms before the gas, 3×3 k-points and 510 eV", "doubts": ["Some of these results are doubtful; see the notes after them."], "whole_molecule": {"held_by": "2 bonds between its H and the face's W", "shortest_distances_Å": {"its H to the face's W": 1.87}, "its_most_stretched_bond": "H–H, by 21%", "bader_charge_of_the_bound_molecule_e": -0.18, "binding_energy_eV": {"r²SCAN+rVV10": -0.57, "rev-vdW-DF2": -0.42, "optB88-vdW": -0.35, "spread": "0.22 eV (39%)"}, "vibrations": "calculated", "desorption": {"log10_prefactor_per_second_at_400_C": 14.6, "log10_rate_constant_per_second": {"r²SCAN+rVV10": [9.7, 10.8, 11.5], "rev-vdW-DF2": [11.1, 11.9, 12.4], "optB88-vdW": [11.8, 12.5, 12.8], "spread": [2.1, 1.7, 1.3]}}}, "fastest_reaction_by_r²SCAN+rVV10_at_400_C": {"equation": "H₂ → H* + H*", "doubts": ["Some of these results are doubtful; see the notes after them."], "sort": "scission of its H–H bond", "lengths_at_its_top_Å": {"H–H, parting": 1.04}, "bader_charge_of_the_gas's_atoms_at_its_end_e": -0.98, "barrier_eV": {"r²SCAN+rVV10": 0.03, "rev-vdW-DF2": 0.04, "optB88-vdW": 0.05, "spread": "0.02 eV"}, "top_eV": {"r²SCAN+rVV10": -0.55, "rev-vdW-DF2": -0.38, "optB88-vdW": -0.3, "spread": "0.25 eV (45%)"}, "reaction_energy_eV": {"r²SCAN+rVV10": -1.77, "rev-vdW-DF2": -1.44, "optB88-vdW": -1.34, "spread": "0.43 eV (24%)"}, "vibrations": "calculated", "log10_prefactor_per_second_at_400_C": 13.0, "notes_on_the_results": {"doubts": ["By r²SCAN+rVV10 at 400 °C its H could return within a second, so its rate holds only if that H is carried off."]}}, "log10_rate_of_the_fastest_reaction_per_site_per_second": {"r²SCAN+rVV10": [6.2, 6.2, 6.1], "rev-vdW-DF2": [6.2, 6.1, 6.0], "optB88-vdW": [6.2, 6.0, 5.8], "spread": [0.0, 0.2, 0.3]}, "notes_on_the_results": {"doubts": ["The bound molecule has a bond far longer than in the gas (H–H, by 21%), so it's only loosely called whole."]}}}, "co_reactant_on_what_the_precursor_leaves_at_250_C": {"SiO₂": {"the_fragment": "It's the product of O–H* + MoOCl₄ → O–MoOCl₃* + HCl. The fragment is taken as given. By r²SCAN+rVV10 at 250 °C and 10 Pa it forms at 10^1.4 s⁻¹ for each site. That first reaction has doubts of its own. An atom that is called the face's may be the fragment's.", "cell": "1.45 nm², 105 atoms before the gas, 1×1 k-points and 540 eV", "whole_molecule": {"held_by": "no bond or hydrogen bond, going by distances", "shortest_distances_Å": {"its H to the face's Cl": 3.47}, "bader_charge_of_the_bound_molecule_e": 0.0, "binding_energy_eV": {"r²SCAN+rVV10": -0.02, "rev-vdW-DF2": -0.02, "optB88-vdW": -0.03, "HSE06-D3(BJ)": -0.04, "ωB97M-V": -0.03, "spread": "0.02 eV"}, "vibrations": "calculated", "desorption": {"log10_prefactor_per_second_at_400_C": 11.1, "log10_rate_constant_per_second": {"r²SCAN+rVV10": [12.0, 11.8, 11.6], "rev-vdW-DF2": [11.9, 11.8, 11.6], "optB88-vdW": [11.9, 11.7, 11.6], "HSE06-D3(BJ)": [11.8, 11.7, 11.5], "ωB97M-V": [11.9, 11.7, 11.6], "spread": [0.2, 0.1, 0.1]}}}, "fastest_reaction_by_r²SCAN+rVV10_at_400_C": {"equation": "MoOCl₃* + H₂ → MoHOCl₂* + HCl", "sort": "transfer of its hydrogen to the fragment's Cl", "lengths_at_its_top_Å": {"H–H, parting": 0.79, "H–Cl, forming": 2.05, "Mo–H, forming": 2.06}, "barrier_eV": {"r²SCAN+rVV10": 1.24, "rev-vdW-DF2": 1.26, "optB88-vdW": 1.28, "HSE06-D3(BJ)": 1.26, "ωB97M-V": 1.21, "spread": "0.07 eV (6%)"}, "top_eV": {"r²SCAN+rVV10": 1.21, "rev-vdW-DF2": 1.24, "optB88-vdW": 1.25, "HSE06-D3(BJ)": 1.22, "ωB97M-V": 1.18, "spread": "0.07 eV (6%)"}, "reaction_energy_with_the_by_product_in_the_gas_eV": {"r²SCAN+rVV10": 1.04, "rev-vdW-DF2": 1.02, "optB88-vdW": 1.09, "HSE06-D3(BJ)": 0.84, "ωB97M-V": 0.74, "spread": "0.35 eV (34%)"}, "desorption_barrier_of_the_by_product_eV": {"r²SCAN+rVV10": 0.39, "rev-vdW-DF2": 0.35, "optB88-vdW": 0.45, "HSE06-D3(BJ)": 0.42, "ωB97M-V": 0.39, "spread": "0.10 eV (26%)"}, "vibrations": "calculated", "log10_prefactor_per_second_at_400_C": 8.9}, "log10_rate_of_the_fastest_reaction_per_site_per_second": {"r²SCAN+rVV10": [-8.8, -6.0, -4.2], "rev-vdW-DF2": [-9.0, -6.2, -4.3], "optB88-vdW": [-9.1, -6.2, -4.4], "HSE06-D3(BJ)": [-8.8, -6.0, -4.2], "ωB97M-V": [-8.5, -5.8, -4.0], "spread": [0.6, 0.4, 0.4]}, "other_reactions": [{"equation": "MoOCl₃* + H₂ → MoHCl₃(OH)*", "r²SCAN+rVV10": {"top_eV": 2.19, "reaction_energy_eV": 1.09}, "notes_on_the_results": {"doubts": ["At 400 °C its product mostly falls back."]}}]}}, "comparison": {"about": "These are calculated steps on ideal slabs, and no forecast of whether or where a film grows, even where the methods agree. A rule that we built on such steps called 22 of 50 published cases of selective deposition rightly (44%), where always saying “no selectivity” gets 25. What follows comes from the same states as the rates above. The precursor's uptake is how often an empty site gains it for at least a second. Where the bound molecule stays that long, every collision is assumed to count, less any that a calculated saddle before that state turns back. Otherwise it's the collisions times the chance of its likeliest reaction that leaves its central atom there. It has a range where a product can fall back or carry that atom off, or where the whole molecule, if it ignored its neighbours, would fill most sites but leaves within a second, as the further step that uses that state up takes a second or no time. Where r²SCAN+rVV10 has a by-product leave within that second, its calculated exit is the further step, and gives no range.", "log10_of_the_precursor's_uptake_on_W(110)_over_that_on_SiO₂": {"r²SCAN+rVV10": [2.7, 3.1, 3.3], "rev-vdW-DF2": [3.6, 3.8, 3.8], "optB88-vdW": [2.4, 2.8, 3.0], "spread": [1.2, 1.0, 0.8]}, "at_400_C": "By r²SCAN+rVV10, on W(110) the precursor is taken up by reacting (MoOCl₄ → MoOCl₃* + Cl*), at about 10^4 s⁻¹. On W(110) DFT didn't search for a barrier on the way to that path's start, so the rate may be too high. On SiO₂ the precursor is taken up by reacting (O–H* + MoOCl₄ → O–MoOCl₃* + HCl), at about 10^1 s⁻¹. On SiO₂ that reaction may have an easier way than the one that is given, so the rate may be too low. Its calculated uptake is at least tenfold faster on W(110) by all 3 methods. It's over 1 s⁻¹ on both by all 3 methods."}, "run_times": {"about": "Measured hours of all the calculations that this pair draws on, most of which other records share. A card is a GPU.", "programs": ["dft", "dft", "PET-MAD-S 1.6.0", "simple-dftd3 1.7"], "r²SCAN+rVV10": {"core_hours": 287.12}, "rev-vdW-DF2": {"core_hours": 15.71}, "optB88-vdW": {"core_hours": 16.02}, "HSE06-D3(BJ)": {"core_hours": 8.16, "card_hours": 0.06}, "ωB97M-V": {"core_hours": 15.48, "card_hours": 0.13}, "searches, and other runs": {"core_hours": 131.74, "card_hours": 0.1}}}